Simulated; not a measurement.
{"formula": "Sc12AgIn3", "space_group": "P4/mmm", "property": "magnetic moments under pressure", "method": {"name": "r²SCAN, from cells of slightly less and more volume with the shape and atoms relaxed, at 0 K", "program": "dft", "known_error": "In our tests of r²SCAN on three strongly magnetic metals, the net moment's fall with pressure was within 12% of the measured one in two of them, but three times too small in YFe₂, and in 29 crystals whose d ln m/d ln V was 1 or more, another meta-GGA found no magnetic order in half, and typically differed by a factor of two in the rest."}, "notes": ["The remaining notes are on the crystal's structure and ground state.", "r²SCAN can give a metal moments that are too large, or that the real one lacks, and can choose the wrong order."], "caution": "Some of these results are doubtful; see the notes after them.", "structure": {"cell": {"a": 4.515, "c": 17.916}, "sites": [["Sc", "1a", 0, 0, 0], ["Sc", "1b", 0, 0, 0.5], ["Sc", "2g", 0, 0, 0.2459], ["Sc", "4i", 0, 0.5, 0.1207], ["Sc", "4i", 0, 0.5, 0.3736], ["Ag", "1c", 0.5, 0.5, 0], ["In", "1d", 0.5, 0.5, 0.5], ["In", "2h", 0.5, 0.5, 0.2465]], "relaxed_in": "r²SCAN", "starting_structure": "a calculated one from the Alexandria database"}, "values": {"log_moment_slope_with_log_volume": null, "hydrostatic_bulk_modulus_GPa": null}, "ground_state": {"method": "r²SCAN", "program": "dft", "energy_above_hull_meV_per_atom": 46, "magnetic_order": "ferromagnetic", "kind_of_order_is_decided_in_this_method": false}, "notes_on_the_results": {"notes": ["Under pressure the cell's shape doesn't follow smoothly, so the numbers that follow may be far off, and don't count as results. With 2% less and more volume (steps of 0.02 in ln V), and the shape and atoms relaxed, in the same magnetic order, the pressure changes by +10.22 and −6.27 GPa, which is a bulk modulus of 412 GPa. Each 1% of volume changes a by 1.48% and c by −1.95%. The integral of the spin density's size, which is 0.44 μB per atom, changes by +10.64% when squeezed and by +4.65% when stretched. Those make no single slope, as where the spin state changes. The squeezed side alone gives a d ln m/d ln V of −5.32 and the stretched side 2.32, and neither counts as a result.", "The remaining notes are on the crystal's structure and ground state.", "The magnetic order is undecided, since the lowest states are too close to rank with confidence."]}, "run_times": {"this_property": ["r²SCAN relaxation in a fixed cell, 7 runs (16 atoms, 256 k-points, spin-polarised): from 49 s (3 steps) to 3.0 min (5 steps) on 16 vCPUs, summing to 9.9 min."]}}